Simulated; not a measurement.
{"formula": "Hg2CdZnS4", "space_group": "I-42m", "property": "lattice thermal conductivity", "of": {"temperature_K": 300}, "method": {"name": "the phonons' Boltzmann equation with three-phonon, four-phonon and isotope scattering, and wave-like tunnelling between branches, on forces from r²SCAN", "program": "Our DFT code, phono3py 4.13 and FourPhonon 1.3, with our own scripts for the force constants", "known_error": "In our test of r²SCAN near 300 K on 44 crystals that are bonded in three dimensions, it lay typically 13% above single crystals' measured values and 50% above polycrystals', and one in ten was off by a factor of 2."}, "notes": ["Hg and Cd are ordered here on sites with like surroundings, over which a real sample may mix them at random. The conductivity is the ordered model's. Scattering by disorder is left out, so the disordered alloy's may be several times lower, above all where it mixes unlike masses.", "The conductivity is a mean over directions, for the perfect lattice as it is at 0 K, whether or not that survives to this temperature.", "The force constants were fitted to the forces in 140 randomly displaced supercells, with Born charges found by perturbation theory in our DFT code with r²SCAN.", "The strongest bonds set the cubic forces' share, which says little of a loosely held atom.", "The carriers' medians are weighted by the heat that each mode carries, and that of the free path needn't be the product of the other two. These medians follow whichever modes still carry the heat, so more scattering can raise them.", "Branches are counted from the lowest at each wavevector.", "The phonons' mesh has 1,210 wavevectors, and a listed mode's share of the heat is that of all its equivalent wavevectors together. The modes nearest Γ also stand for the longer waves that the mesh misses, so their shares, and those of the lowest frequencies, depend on the mesh. The four-phonon rates are sampled at random, so the lifetime and share of a mode that is scattered mostly that way can be far off.", "Tunnelling between branches is in the conductivity, and is left out of the shares of the heat and of the medians.", "The grains' walls are taken to scatter every phonon. The values by axis within one grain have the bulk crystal's tunnelling.", "Wavevectors q are in the reciprocal axes of the conventional cell.", "The values leave out spin–orbit coupling."], "caution": "Some of these results are doubtful; see the notes after them.", "structure": {"cell": {"a": 5.783, "c": 11.514}, "sites": [["Hg", "4d", 0, 0.5, 0.25], ["Cd", "2a", 0, 0, 0], ["Zn", "2b", 0, 0, 0.5], ["S", "8i", 0.2349, 0.2349, 0.3835]], "relaxed_in": "r²SCAN", "starting_structure": "a calculated one from the Alexandria database"}, "values": {"conductivity_W_per_m_K": 1.2, "conductivity_by_axis_W_per_m_K": {"a": 1.4, "b": 1.4, "c": 0.73}, "isotopically_pure_conductivity_W_per_m_K": 1.2, "conductivity_in_100_nm_grains_W_per_m_K": 0.98, "conductivity_by_axis_within_one_100_nm_grain_W_per_m_K": {"a": 1.2, "b": 1.2, "c": 0.58}, "frequency_below_which_heat_is_carried_in_100_nm_grains_cm-1": {"50%": 57, "90%": 125}, "percent_of_heat_by_the_lowest_three_branches_in_100_nm_grains": 36, "lattice_thermal_diffusivity_mm2_per_s": 0.75, "isochoric_heat_capacity_MJ_per_m3_K": 1.6, "heat_carriers": {"median_free_path_nm": 8.4, "median_speed_km_per_s": 1.5, "median_lifetime_ps": 5.5, "percent_of_heat_capacity_that_carries_half_the_heat": 2.3}, "frequency_below_which_heat_is_carried_cm-1": {"50%": 40, "90%": 94}, "percent_of_heat_by_frequency_cm-1": {"0 to 20": 23, "20 to 40": 27, "40 to 60": 13, "60 to 80": 19, "80 to 100": 9, "100 to 120": 0, "120 to 140": 5, "over 140": 4}, "percent_of_heat_by_branch": {"1": 14, "2": 18, "3": 14, "4": 4, "5": 1, "6": 2, "7 to 24": 47}, "modes_that_carry_the_most_heat": [{"branch": 2, "at": "q = (1/11, 0, 0)", "equivalent_wavevectors": 4, "frequency_cm-1": 11, "speed_km_per_s": 2.0, "lifetime_ps": 100, "percent_of_heat": 5.0}, {"branch": 3, "at": "q = (0, 0, 1/5)", "equivalent_wavevectors": 2, "frequency_cm-1": 20, "speed_km_per_s": 3.5, "lifetime_ps": 47, "percent_of_heat": 3.8}, {"branch": 1, "at": "q = (1/11, 0, 0)", "equivalent_wavevectors": 4, "frequency_cm-1": 9, "speed_km_per_s": 1.5, "lifetime_ps": 110, "percent_of_heat": 3.1}, {"branch": 3, "at": "q = (1/11, 0, 0)", "equivalent_wavevectors": 4, "frequency_cm-1": 18, "speed_km_per_s": 3.3, "lifetime_ps": 23, "percent_of_heat": 3.0}, {"branch": 2, "at": "q = (2/11, 1/11, 1/5)", "equivalent_wavevectors": 16, "frequency_cm-1": 20, "speed_km_per_s": 2.0, "lifetime_ps": 19, "percent_of_heat": 2.3}, {"branch": 1, "at": "q = (1/11, 0, 1/5)", "equivalent_wavevectors": 8, "frequency_cm-1": 10, "speed_km_per_s": 1.2, "lifetime_ps": 61, "percent_of_heat": 1.8}, {"branch": 3, "at": "q = (1/11, 0, 1/5)", "equivalent_wavevectors": 8, "frequency_cm-1": 28, "speed_km_per_s": 2.9, "lifetime_ps": 8.7, "percent_of_heat": 1.6}, {"branch": 2, "at": "q = (1/11, 1/11, 1/5)", "equivalent_wavevectors": 8, "frequency_cm-1": 13, "speed_km_per_s": 1.3, "lifetime_ps": 42, "percent_of_heat": 1.3}], "heat_capacity_weighted_anharmonic_linewidth_percent_of_frequency": 3.8, "cubic_forces_at_classical_thermal_displacements_percent_of_harmonic": 25, "four_phonon_percent_of_heat_carrying_phonons_scattering": 39, "tunnelling_percent_of_conductivity": 11}, "ground_state": {"method": "r²SCAN", "program": "our DFT code", "energy_above_hull_meV_per_atom": 24, "magnetic_order": "none"}, "repeats": [{"of": "the phonons' Boltzmann equation", "report": ["Lattice thermal conductivity at 300 K: 1.27 W/(m K), as a mean over directions. phono3py solved the phonons' Boltzmann equation with three-phonon and isotope scattering, and FourPhonon's rates of four-phonon scattering. The force constants were fitted to the forces of VASP's r²SCAN in 140 randomly displaced supercells, with Born charges found by perturbation theory in our DFT code with r²SCAN. VASP repeated the displaced supercells, on our DFT code's structure, and its restoring forces differ by 0.6%. The whole fit was made again, to its forces alone.", "It is 1.51 in the plane of a and b, and 0.79 along c.", "The heat capacity is 1.60 MJ/(m³ K). In displacements as large as classical thermal motion's, the cubic forces are 25% of the harmonic ones. The strongest bonds set that figure, which says little of a loosely held atom. Over all the modes, most of which carry little heat, the phonons' widths are on average 3.7% of their frequencies. Four-phonon collisions make 37% of the scattering of those that carry the heat.", "Half of the heat is carried by phonons below 36 cm⁻¹, and nine tenths below 93, in a spectrum that reaches 308 and whose widest gap runs from 147 to 206. Half is carried by free paths of over 8.9 nm, in modes that hold 2.0% of the heat capacity. Half is carried by phonons that are faster than 1.5 km/s, and half by those that live longer than 6.1 ps. These medians follow whichever modes still carry the heat, so more scattering can raise them.", "It would be 72% higher without four-phonon scattering, 1% higher with one isotope of each element, and the same by relaxation times, which treat every collision as resisting the flow. Tunnelling between modes gives 10% of it, or 0.13 W/(m K), which is left out of the shares of the heat above. Our own correction for the longest sound waves, which phono3py's mesh samples poorly, gives 10% of it. In grains of 100 nm, whose walls scatter every phonon, it is 1.02 W/(m K), or 80% as much. Tunnelling isn't calculated again for the mean values without four-phonon scattering, with one isotope of each element and in grains, but is held at 0.13 W/(m K).", "Any Born charges are our DFT code's, and the same programs solved the Boltzmann equation for both."], "run_times": {"this_calculation": ["phono3py and FourPhonon, phonon Boltzmann transport with three-phonon scattering and randomly sampled four-phonon processes, after a fit of force constants to given forces (8 atoms, 1,210 three-phonon q-points): 2.4 min on 16 vCPUs (Intel Xeon)."]}}], "notes_on_the_results": {"notes": ["The conductivity would be 82% higher without four-phonon scattering, and unchanged in the relaxation-time approximation. The rise without four-phonon scattering is more than those collisions' share suggests, partly since it rests on modes with little other scattering, which are sampled coarsely.", "Our own correction for the longest sound waves, which phono3py's mesh samples poorly, gives 9% of the conductivity.", "Tunnelling isn't calculated again for the mean values without four-phonon scattering, with one isotope of each element and in grains, but is held at 0.13 W/(m K).", "By the fitted force constants, the lowest optical mode at Γ is 32 cm⁻¹, moving the atoms mostly along c, with 95% of its kinetic energy on Hg; and the lowest mode of the waves that double the cell, at q = (1/2, 1/2, 0), is 22 cm⁻¹, moving the atoms mostly perpendicular to c, with 94% of its kinetic energy on Hg. Under 40 cm⁻¹ the fit can be off by tens of cm⁻¹, and can hide a weak instability.", "A separate calculation of its harmonic spectrum, by frozen waves, found no imaginary mode at its own wavevectors.", "The remaining notes are on the crystal's structure and ground state.", "Without spin–orbit coupling, a narrow gap in r²SCAN of a compound of Sb, Te, Hg or Tl can be too wide as well as too narrow."]}, "run_times": {"this_property": ["Our DFT code, r²SCAN single point, 80 runs: from 8 s (40 atoms, 2×2×2 k-mesh) to 25 s (40 atoms, 16 k-points) on 16 vCPUs (AMD EPYC), summing to 16 min.", "Our DFT code, r²SCAN single point, 64 runs: from 14 s (24 atoms, 9 k-points) to 35 s (24 atoms, 18 k-points) on 4 vCPUs (AMD EPYC), summing to 25 min.", "Our DFT code, r²SCAN DFPT permittivity and Born charges with their ground state (8 atoms, 200 k-points, further k-points of its own for the field's response): 29 s on 16 vCPUs (AMD EPYC).", "phono3py and FourPhonon, phonon Boltzmann transport with three-phonon scattering and randomly sampled four-phonon processes, after a fit of force constants to given forces (8 atoms, 1,210 three-phonon q-points): 2.8 min on 16 vCPUs (AMD EPYC)."]}}